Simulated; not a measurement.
{"formula": "Ti5Co6Pd", "space_group": "Cmmm", "property": "magnetic moments under pressure", "method": {"name": "r²SCAN, from cells of slightly less and more volume with the shape and atoms relaxed, at 0 K", "program": "dft", "known_error": "In our tests of r²SCAN on three strongly magnetic metals, the net moment's fall with pressure was within 12% of the measured one in two of them, but three times too small in YFe₂, and in 29 crystals whose d ln m/d ln V was 1 or more, another meta-GGA found no magnetic order in half, and typically differed by a factor of two in the rest."}, "notes": ["The remaining notes are on the crystal's structure and ground state.", "r²SCAN puts the magnetic metals Cr, Fe and Co too low in energy beside many of their compounds, so one that has been made can seem unstable, most of all where that element is among its competing phases.", "r²SCAN can give a metal moments that are too large, or that the real one lacks, and can choose the wrong order."], "values": {"log_moment_slope_with_log_volume": 1.63, "hydrostatic_bulk_modulus_GPa": 167}, "structure": {"cell": {"a": 4.222, "b": 12.654, "c": 5.893}, "sites": [["Ti", "2a", 0, 0, 0], ["Ti", "4i", 0, 0.3325, 0], ["Ti", "4j", 0, 0.3419, 0.5], ["Co", "4l", 0, 0.5, 0.2305], ["Co", "8n", 0, 0.1724, 0.2476], ["Pd", "2d", 0, 0, 0.5]], "relaxed_in": "r²SCAN", "starting_structure": "a calculated one from the Alexandria database"}, "ground_state": {"method": "r²SCAN", "program": "dft", "energy_above_hull_meV_per_atom": 54, "magnetic_order": "antiferromagnetic"}, "notes_on_the_results": {"notes": ["With 2% less and more volume (steps of 0.02 in ln V), and the shape and atoms relaxed, in the same magnetic order, the pressure changes by +3.50 and −3.20 GPa, which is a bulk modulus of 167 GPa. Each 1% of volume changes a by 0.33%, b by 0.33% and c by 0.34%.", "The integral of the spin density's size, which is 0.80 μB per atom, changes by −3.30% when squeezed and by +3.21% when stretched, so d ln m/d ln V is 1.63."]}, "run_times": {"this_property": ["r²SCAN relaxation in a fixed cell, 6 runs (12 atoms, 540 k-points, spin-polarised): from 51 s (2 steps) to 2.0 min (4 steps) on 16 vCPUs (Intel Xeon), summing to 8.6 min."]}}